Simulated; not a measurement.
{"formula": "LaNi3CuAl", "space_group": "P-6m2", "property": "relaxed structure and formation energy", "method": {"name": "r²SCAN", "program": "dft", "known_error": "On alloys and other crystals with few anions or none in our tests, it missed measured formation enthalpies by 0.05 eV per atom and volumes by 1.5% on average. Its competing phases and elements may have used any of our builds. Put on one zero, their energies agreed within 0.13 meV per atom in nine of ten, but about one magnetic run in fifty ended in another state."}, "notes": ["A learned potential took the relaxation's first steps, and DFT finished it. No distortion of lower symmetry was looked for, except any that an order of spins or orbitals brings, so the crystal may be unstable against one.", "The hull is built from a list of measured and predicted phases of these elements, in the same method. Most of those were relaxed by a learned potential and then loosely by DFT, which in a few left the potential's cell as it was.", "In our tests the cohesive energies of 22 transition metals missed by 0.4 eV per atom on average, and a compound carries its elements' errors in proportion.", "The states at the Fermi level are averaged over about 0.1 eV.", "The formation energy is relative to double hcp La, ferromagnetic fcc Ni, fcc Cu and fcc Al.", "The relaxed crystal is itself among the listed phases, one from the Materials Project."], "structure": {"cell": {"a": 5.225, "c": 3.817}, "sites": [["La", "1a", 0, 0, 0], ["Ni", "3k", 0.499, 0.501, 0.5], ["Cu", "1c", "1/3", "2/3", 0], ["Al", "1e", "2/3", "1/3", 0]], "relaxed_in": "r²SCAN", "before_relaxation": {"source": "a calculated one from the Materials Project", "space_group": "P-6m2", "cell": {"a": 5.231, "c": 3.846}, "sites": [["La", "1a", 0, 0, 0], ["Ni", "3k", 0.4992, 0.5008, 0.5], ["Cu", "1c", "1/3", "2/3", 0], ["Al", "1e", "2/3", "1/3", 0]]}}, "values": {"formation_energy_eV_per_atom": -0.351, "energy_above_hull_meV_per_atom": 42, "cohesive_energy_eV_per_atom": 4.58, "band_gap_eV": 0.0, "states_at_fermi_level_per_eV_per_atom": 0.45, "unenhanced_sommerfeld_coefficient_mJ_per_K2_per_mol_of_atoms": 1.06, "density_g_per_cm3": 7.46, "volume_Å3_per_atom": 15.04, "magnetic_order": "none", "dimensions_of_bonding": 3, "is_polar": false, "nearest_neighbours_Å": {"Ni–Cu": 2.43, "Ni–Al": 2.44, "La–Cu": 3.02}, "neighbours": {"La": "3 Cu at 3.02 Å, 3 Al at 3.02 Å, 12 Ni at 3.24 Å and 2 La at 3.82 Å", "Ni": "2 Cu at 2.43 Å, 2 Al at 2.44 Å, 4 Ni (2 at 2.60 and 2 at 2.63 Å) and 4 La at 3.24 Å [icosahedron]", "Cu": "6 Ni at 2.43 Å, 3 La at 3.02 Å and 3 Al at 3.02 Å", "Al": "6 Ni at 2.44 Å, 3 La at 3.02 Å and 3 Cu at 3.02 Å"}, "shortest_distances_of_other_pairs_Å": {"Cu–Cu": 3.82, "Al–Al": 3.82}, "lowest_mixture_of_other_formulas": [{"formula": "LaNi4Al", "space_group": "Cmmm", "share_of_atoms": 0.333, "formation_energy_eV_per_atom": -0.419, "structure_is_from": "the Materials Project"}, {"formula": "LaNi2Cu3", "space_group": "P6/mmm", "share_of_atoms": 0.333, "formation_energy_eV_per_atom": -0.204, "structure_is_from": "the Materials Project"}, {"formula": "LaNi2Al", "space_group": "R-3m", "share_of_atoms": 0.222, "formation_energy_eV_per_atom": -0.5, "structure_is_from": "Alexandria"}, {"formula": "NiAl", "space_group": "Pm-3m", "share_of_atoms": 0.111, "formation_energy_eV_per_atom": -0.676, "structure_is_from": "the Materials Project"}], "energy_above_that_mixture_meV_per_atom": 42}, "notes_on_the_results": {"notes": ["Another structure of this formula, one from the Materials Project in space group P2/m, lies 21 meV per atom below the crystal. That structure has a formation energy of −0.372 eV per atom and 15.1 Å³ per atom, and is listed with 6 atoms in its primitive cell. On its own mesh of k-points, that structure's gap is zero in r²SCAN.", "No lower state came from starting with parallel spins."]}, "run_times": {"relaxation_and_ground_state": ["The learned potential PET-OMat, first guess at the structure, which DFT may not use (6 atoms): 8 s on 4 vCPUs (AMD EPYC).", "r²SCAN single point, 5 runs (6 atoms): from 9 s (441 k-points, light settings) to 13 s (1,300 k-points) on 4 vCPUs (AMD EPYC), summing to 57 s.", "r²SCAN relaxation (6 atoms, 490 k-points, 7 steps): 16 s on 4 vCPUs (AMD EPYC).", "r²SCAN relaxation (6 atoms, 1,300 k-points, 4 steps): 11 s on 16 vCPUs (AMD EPYC).", "r²SCAN single point with band energies (6 atoms, 640 k-points, bands at 213 k-points): 22 s on 4 vCPUs (AMD EPYC).", "Together these used 9.8 vCPU-minutes."]}}